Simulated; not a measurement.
{"material": "amorphous Al₀.₅Zr₀.₅O₁.₂₇N₀.₃₂ on monolayer MoTe₂", "family": "amorphous insulators on monolayer channels", "design": {"channel": "MoTe2", "host": "Al", "guest": "Zr", "share": 0.5, "nitrogen": 0.2}, "what": "one periodic stack of amorphous Al₀.₅Zr₀.₅O₁.₂₇N₀.₃₂ and monolayer MoTe₂, with two interfaces", "formula": "Al30Mo12Zr30H8N20O79Te24", "method": "A stack is periodic, with one perfect trigonal prismatic sheet of 12 formula units between the two faces of a film of the insulator. The film was melted and quenched alone by the learned potential PET-MAD, with every mass set to 25 u, and four hydrogens on each face, which extra anions balance (two H₂O in an oxide). Restraints kept it within 21 Å, the anions apart, and each hydrogen on an anion near its face. That potential, with D3's dispersion, laid the sheet on the film and set the stack's height. Then r²SCAN+rVV10 relaxed its atoms for up to about eight steps at Γ, and r²SCAN at one other k-point lined up the sheet and the film's middle by the potentials at their atoms. The insulator's edges are medians over 6 cells of the glass alone, which PET-MAD quenched and r²SCAN relaxed. They are from PBE0 with 1/ε∞ of exact exchange, in one snapshot of PET-MAD's zero-point and 300 K vibrations. The sheet is cut from the 2H crystal, as r²SCAN+rVV10 relaxes that. Its edges are the free sheet's in HSE06, each moved as spin–orbit coupling moves r²SCAN's. The code is our DFT code, but for the crystal, the spin–orbit shifts and the glass's ε∞, which are VASP's.", "check_against_measurements": {"summary": "This method failed its check, against 20 barriers for holes by photoemission on MoS₂ and WS₂ of one or more layers. A change of insulator was 1.31 eV off (root mean square), where 0.5 was allowed and predicting no change gives 1.28. The values were 1.0 eV off, and the worst, one each of TiO₂ and ZnO, 2.5 eV. Three changes of channel on silica were 0.95 eV off, against 0.57. Six conduction edges by internal photoemission were from 0.4 eV too low to 1.4 eV too high. These figures are from before hydrogen was tethered to the anions in the melt. The channel's gap, which the barrier for electrons subtracts, is unchecked, as are the density, the permittivity and the bonds.", "properties": {}}, "caveats": ["The barriers rest on the dipoles of the film's faces, which the potential and the assumed amount of hydrogen set, and the standard errors leave that out. The potential feels no long-range field, and nothing keeps a film unpolarised. So a stack's barriers are for the film's middle, between faces whose own can differ by 2 eV. An insulator that is grown on a sheet may meet it quite differently, and its screening of the sheet's gap isn't included.", "A stack has a gap if r²SCAN gives it over 0.3 eV at its one k-point. The others are averaged in, and the mean is unsound if they are the majority.", "By our own rule, a cell is partly crystallised if its cations' strongest Bragg peak is over half a perfect crystal's. Glassy ones have 0.15 to 0.4 of it, and some lie between.", "The hybrid's gaps of these glasses can miss those of real films by about 2 eV either way. Silica's is 9.9 eV against a measured 8.9 (Afanas'ev and Stesmans, 2000).", "The quick quench leaves defects in some films, such as molecules of water, or silicon with under four anions."], "this_stack": {"electron_barrier_ev": 0.664, "hole_barrier_ev": 2.883, "r2scan_gap_at_one_k_point_ev": 1.526}, "mean_of_all_stacks": {"electron_barrier_ev": 1.248, "hole_barrier_ev": 2.3, "percent_with_a_gap": 93.75}, "partly_crystallised": false, "strongest_bragg_peak_of_the_cations": 0.352, "closest_pair_across_without_hydrogen": {"atoms": "Te–O", "angstrom": 3.15}, "hydrogens_on_no_anion": 0, "oxygens_with_two_or_more_hydrogens": 0, "quench_ps": 14.4, "structure_from_learned_potential": {"lattice_angstrom": [[12.271, 0.0, 0.0], [-6.135, 10.627, 0.0], [0.0, 0.0, 26.097]], "sites_fractional": [["Mo", 0.1705, 0.6727, 0.0544], ["Te", 0.8378, 0.3404, 0.9851], ["Te", 0.8369, 0.339, 0.1223], ["Mo", 0.337, 0.0068, 0.0536], ["Te", 0.0037, 0.6728, 0.9857], ["Te", 0.0036, 0.6727, 0.1231], ["Mo", 0.1677, 0.1714, 0.053], ["Te", 0.8385, 0.8407, 0.9856], ["Te", 0.8362, 0.8399, 0.1225], ["Mo", 0.3363, 0.5068, 0.0535], ["Te", 0.0031, 0.1734, 0.9842], ["Te", 0.0037, 0.1731, 0.1227], ["Mo", 0.5043, 0.8408, 0.0528], ["Te", 0.1698, 0.5069, 0.9851], ["Te", 0.1706, 0.5057, 0.1233], ["Mo", 0.5052, 0.3401, 0.0535], ["Te", 0.1693, 0.0051, 0.9847], ["Te", 0.1706, 0.0073, 0.1225], ["Mo", 0.6701, 0.6729, 0.0535], ["Te", 0.3371, 0.339, 0.9853], ["Te", 0.3351, 0.3373, 0.1206], ["Mo", 0.8373, 0.0077, 0.0536], ["Te", 0.5033, 0.6723, 0.9846], ["Te", 0.504, 0.6749, 0.1214], ["Mo", 0.6705, 0.1727, 0.0534], ["Te", 0.3357, 0.8389, 0.9848], ["Te", 0.3382, 0.8405, 0.1222], ["Mo", 0.8366, 0.5067, 0.0543], ["Te", 0.5037, 0.1729, 0.9847], ["Te", 0.5042, 0.1732, 0.1223], ["Mo", 0.0041, 0.84, 0.0544], ["Te", 0.6711, 0.5067, 0.9847], ["Te", 0.6694, 0.5067, 0.1228], ["Mo", 0.0046, 0.3397, 0.0538], ["Te", 0.6714, 0.0072, 0.9836], ["Te", 0.6698, 0.0065, 0.1221], ["N", 0.7406, 0.462, 0.6066], ["Zr", 0.6116, 0.2775, 0.4594], ["Al", 0.3187, 0.7146, 0.701], ["O", 0.5412, 0.7722, 0.4734], ["O", 0.3782, 0.3865, 0.3528], ["Zr", 0.5836, 0.1892, 0.7543], ["Zr", 0.8196, 0.4498, 0.6907], ["N", 0.9267, 0.6007, 0.7391], ["Al", 0.5135, 0.7242, 0.3894], ["Al", 0.1302, 0.8951, 0.4595], ["O", 0.6866, 0.8323, 0.3895], ["Al", 0.9109, 0.3485, 0.5277], ["O", 0.2539, 0.9287, 0.675], ["O", 0.1368, 0.3829, 0.2717], ["O", 0.4981, 0.5105, 0.5179], ["Zr", 0.7918, 0.098, 0.8124], ["O", 0.7059, 0.2201, 0.4114], ["O", 0.6455, 0.0162, 0.6332], ["O", 0.7355, 0.2754, 0.5247], ["O", 0.2562, 0.8503, 0.3277], ["Al", 0.6135, 0.6529, 0.7144], ["Zr", 0.5008, 0.5226, 0.3044], ["N", 0.4171, 0.4992, 0.2343], ["N", 0.3192, 0.1951, 0.5849], ["O", 0.8644, 0.6614, 0.5312], ["O", 0.8276, 0.7078, 0.7958], ["O", 0.5283, 0.6653, 0.6613], ["O", 0.1007, 0.1701, 0.802], ["Al", 0.1417, 0.33, 0.8223], ["Al", 0.3783, 0.248, 0.6518], ["N", 0.658, 0.1406, 0.811], ["Al", 0.3039, 0.432, 0.3983], ["Al", 0.6472, 0.313, 0.5722], ["N", 0.327, 0.9316, 0.5819], ["Zr", 0.9344, 0.6112, 0.4607], ["Al", 0.1599, 0.0964, 0.5624], ["Zr", 0.779, 0.9502, 0.325], ["O", 0.9586, 0.5082, 0.8306], ["O", 0.4227, 0.6993, 0.7459], ["N", 0.6793, 0.3961, 0.7592], ["O", 0.5408, 0.368, 0.3018], ["N", 0.7367, 0.0191, 0.7385], ["O", 0.765, 0.8611, 0.6424], ["O", 0.9529, 0.5167, 0.5294], ["O", 0.2626, 0.9031, 0.4215], ["Zr", 0.5289, 0.4063, 0.797], ["Al", 0.007, 0.0508, 0.4831], ["O", 0.904, 0.906, 0.5145], ["Al", 0.8686, 0.7141, 0.728], ["Al", 0.7565, 0.1156, 0.6823], ["N", 0.0067, 0.7764, 0.6086], ["O", 0.1531, 0.2769, 0.3977], ["O", 0.4856, 0.079, 0.4787], ["O", 0.502, 0.6758, 0.3255], ["N", 0.5358, 0.321, 0.525], ["O", 0.7319, 0.2428, 0.6937], ["O", 0.2251, 0.5168, 0.3719], ["O", 0.5042, 0.9012, 0.5503], ["O", 0.1767, 0.3549, 0.8872], ["Al", 0.2777, 0.9022, 0.7415], ["O", 0.096, 0.3503, 0.6254], ["O", 0.7539, 0.9133, 0.2527], ["O", 0.0951, 0.4403, 0.5232], ["O", 0.1918, 0.9782, 0.762], ["Zr", 0.117, 0.9709, 0.6774], ["N", 0.0884, 0.5914, 0.4378], ["O", 0.7277, 0.6984, 0.4565], ["O", 0.039, 0.0217, 0.6117], ["O", 0.1806, 0.6886, 0.5778], ["Al", 0.3486, 0.7829, 0.58], ["Al", 0.1515, 0.8305, 0.5663], ["O", 0.2345, 0.5803, 0.6628], ["Al", 0.6745, 0.4386, 0.3462], ["Al", 0.8172, 0.9342, 0.7039], ["O", 0.9816, 0.7761, 0.4249], ["O", 0.8833, 0.0472, 0.4459], ["O", 0.4407, 0.5762, 0.421], ["Al", 0.3172, 0.9983, 0.3587], ["Zr", 0.7354, 0.8835, 0.4766], ["Zr", 0.9924, 0.1758, 0.6072], ["O", 0.6836, 0.5916, 0.3373], ["Zr", 0.3768, 0.0885, 0.5391], ["N", 0.267, 0.1167, 0.3495], ["O", 0.5593, 0.1459, 0.587], ["O", 0.6498, 0.4803, 0.8519], ["O", 0.4128, 0.7943, 0.3978], ["Zr", 0.4464, 0.0152, 0.6491], ["O", 0.6958, 0.801, 0.7454], ["Zr", 0.7514, 0.8156, 0.8248], ["Zr", 0.1042, 0.1096, 0.3695], ["Al", 0.6491, 0.5376, 0.63], ["Al", 0.3508, 0.509, 0.7625], ["Al", 0.1374, 0.6229, 0.5146], ["Al", 0.1708, 0.3486, 0.5245], ["Zr", 0.846, 0.1732, 0.4018], ["O", 0.7488, 0.4679, 0.4672], ["O", 0.9663, 0.2759, 0.824], ["N", 0.4569, 0.9806, 0.7343], ["N", 0.4776, 0.4195, 0.6286], ["O", 0.0656, 0.5698, 0.325], ["Al", 0.0744, 0.4699, 0.6546], ["O", 0.6343, 0.8976, 0.8301], ["O", 0.4706, 0.1834, 0.676], ["Al", 0.906, 0.459, 0.3492], ["O", 0.9333, 0.1068, 0.3453], ["O", 0.9389, 0.8849, 0.7131], ["Zr", 0.2533, 0.1668, 0.7675], ["N", 0.7304, 0.6163, 0.6883], ["Zr", 0.5512, 0.8889, 0.764], ["O", 0.9004, 0.8796, 0.342], ["O", 0.882, 0.9897, 0.8337], ["N", 0.229, 0.161, 0.6918], ["Al", 0.645, 0.18, 0.3473], ["O", 0.7468, 0.3469, 0.3253], ["Al", 0.4253, 0.3646, 0.5606], ["Zr", 0.8731, 0.8166, 0.5847], ["O", 0.8666, 0.2088, 0.5704], ["O", 0.6583, 0.0107, 0.472], ["O", 0.4231, 0.6729, 0.5764], ["O", 0.7066, 0.0744, 0.342], ["O", 0.4164, 0.8175, 0.6478], ["O", 0.894, 0.1003, 0.67], ["O", 0.199, 0.4786, 0.7883], ["O", 0.9626, 0.5062, 0.6304], ["O", 0.4816, 0.1153, 0.3481], ["N", 0.965, 0.3498, 0.3675], ["Zr", 0.083, 0.4253, 0.4335], ["O", 0.8451, 0.5506, 0.3784], ["O", 0.2501, 0.4309, 0.4665], ["O", 0.3103, 0.7119, 0.4981], ["N", 0.1807, 0.9876, 0.5216], ["O", 0.0892, 0.0186, 0.435], ["O", 0.9909, 0.4267, 0.7139], ["O", 0.319, 0.4382, 0.7024], ["Zr", 0.6789, 0.5569, 0.5107], ["Zr", 0.3593, 0.5103, 0.6358], ["Al", 0.9139, 0.5865, 0.5856], ["O", 0.5216, 0.5571, 0.766], ["O", 0.5584, 0.3388, 0.3967], ["N", 0.2147, 0.7335, 0.7467], ["O", 0.9211, 0.2853, 0.4669], ["Zr", 0.456, 0.8908, 0.4686], ["O", 0.6834, 0.7058, 0.8853], ["O", 0.7223, 0.9276, 0.5526], ["O", 0.3273, 0.3605, 0.7989], ["Al", 0.1038, 0.4438, 0.3236], ["O", 0.435, 0.2135, 0.7866], ["Zr", 0.8153, 0.7289, 0.3838], ["Zr", 0.0758, 0.5594, 0.7689], ["O", 0.6862, 0.6621, 0.58], ["O", 0.104, 0.7564, 0.5019], ["Zr", 0.2206, 0.7167, 0.3744], ["Zr", 0.4047, 0.5983, 0.4994], ["Zr", 0.5934, 0.8216, 0.6116], ["O", 0.3025, 0.4167, 0.5631], ["Zr", 0.6721, 0.0762, 0.5486], ["Al", 0.4262, 0.2607, 0.3474], ["N", 0.0833, 0.1783, 0.5311], ["Zr", 0.8154, 0.5311, 0.8086], ["H", 0.2218, 0.4159, 0.2591], ["H", 0.7717, 0.8871, 0.2204], ["H", 0.4031, 0.5632, 0.2155], ["H", 0.4054, 0.43, 0.2099], ["H", 0.0212, 0.0964, 0.8153], ["H", 0.2657, 0.402, 0.8938], ["H", 0.9521, 0.3447, 0.8339], ["H", 0.6641, 0.6186, 0.881]]}, "structure_after_r2scan": {"lattice_angstrom": [[12.271, 0.0, 0.0], [-6.135, 10.627, 0.0], [0.0, 0.0, 26.097]], "sites_fractional": [["Mo", 0.1511, 0.6815, 0.051], ["Te", 0.8346, 0.3653, 0.9885], ["Te", 0.8349, 0.3637, 0.1132], ["Mo", 0.3341, 0.049, 0.0503], ["Te", 0.0, 0.6973, 0.9793], ["Te", 0.002, 0.6987, 0.1234], ["Mo", 0.1483, 0.1791, 0.0494], ["Te", 0.8345, 0.8656, 0.9891], ["Te", 0.8344, 0.8657, 0.1138], ["Mo", 0.334, 0.5481, 0.0504], ["Te", 0.9981, 0.1966, 0.9778], ["Te", 0.0016, 0.1983, 0.1227], ["Mo", 0.5176, 0.8653, 0.0502], ["Te", 0.1677, 0.5322, 0.9784], ["Te", 0.168, 0.5311, 0.1228], ["Mo", 0.5188, 0.364, 0.0515], ["Te", 0.1663, 0.0297, 0.9779], ["Te", 0.1677, 0.0323, 0.1224], ["Mo", 0.6511, 0.6819, 0.0515], ["Te", 0.3366, 0.3642, 0.9889], ["Te", 0.3313, 0.3614, 0.1109], ["Mo", 0.8341, 0.0488, 0.0513], ["Te", 0.5015, 0.6976, 0.9787], ["Te", 0.5003, 0.6994, 0.1223], ["Mo", 0.6504, 0.1811, 0.0505], ["Te", 0.3339, 0.8647, 0.988], ["Te", 0.3346, 0.8657, 0.1128], ["Mo", 0.8349, 0.5481, 0.0519], ["Te", 0.5016, 0.1991, 0.9783], ["Te", 0.5008, 0.197, 0.123], ["Mo", 0.0177, 0.8648, 0.0512], ["Te", 0.6686, 0.5318, 0.9807], ["Te", 0.6675, 0.5314, 0.1238], ["Mo", 0.0187, 0.3644, 0.0503], ["Te", 0.6687, 0.0322, 0.9783], ["Te", 0.6665, 0.0313, 0.1227], ["N", 0.7413, 0.4579, 0.6065], ["Zr", 0.6117, 0.2721, 0.4601], ["Al", 0.317, 0.7062, 0.702], ["O", 0.5421, 0.767, 0.4734], ["O", 0.3781, 0.3795, 0.3532], ["Zr", 0.5885, 0.1871, 0.7563], ["Zr", 0.8193, 0.4472, 0.6915], ["N", 0.9297, 0.5981, 0.7404], ["Al", 0.5139, 0.7164, 0.3883], ["Al", 0.1321, 0.8896, 0.4602], ["O", 0.6852, 0.826, 0.3886], ["Al", 0.9107, 0.3423, 0.5283], ["O", 0.2581, 0.9275, 0.6777], ["O", 0.1359, 0.3688, 0.2744], ["O", 0.5005, 0.5081, 0.5199], ["Zr", 0.7895, 0.096, 0.8138], ["O", 0.7057, 0.2151, 0.412], ["O", 0.6452, 0.0107, 0.634], ["O", 0.7356, 0.2709, 0.5251], ["O", 0.2556, 0.8415, 0.3289], ["Al", 0.6166, 0.6481, 0.7152], ["Zr", 0.4993, 0.5115, 0.302], ["N", 0.4065, 0.4855, 0.2337], ["N", 0.3201, 0.1906, 0.5863], ["O", 0.8661, 0.6569, 0.5315], ["O", 0.8269, 0.7043, 0.796], ["O", 0.5332, 0.662, 0.6618], ["O", 0.0999, 0.1682, 0.8021], ["Al", 0.1348, 0.3254, 0.8233], ["Al", 0.3811, 0.2455, 0.6534], ["N", 0.6674, 0.1528, 0.8145], ["Al", 0.3057, 0.4276, 0.3985], ["Al", 0.6474, 0.3079, 0.5729], ["N", 0.3271, 0.9277, 0.5852], ["Zr", 0.9351, 0.6062, 0.461], ["Al", 0.1606, 0.0898, 0.564], ["Zr", 0.7803, 0.9452, 0.3246], ["O", 0.9616, 0.5042, 0.8311], ["O", 0.4209, 0.6884, 0.7462], ["N", 0.6822, 0.3949, 0.7592], ["O", 0.5402, 0.3598, 0.3024], ["N", 0.7381, 0.0176, 0.7395], ["O", 0.7685, 0.8591, 0.6428], ["O", 0.9542, 0.5112, 0.5293], ["O", 0.2648, 0.8973, 0.4226], ["Zr", 0.5326, 0.4026, 0.7987], ["Al", 0.0074, 0.0445, 0.484], ["O", 0.9034, 0.9016, 0.5163], ["Al", 0.871, 0.7108, 0.7291], ["Al", 0.7571, 0.1124, 0.6826], ["N", 0.0075, 0.7665, 0.609], ["O", 0.1525, 0.273, 0.3986], ["O", 0.4887, 0.073, 0.4812], ["O", 0.499, 0.6617, 0.3253], ["N", 0.5353, 0.3152, 0.5257], ["O", 0.7324, 0.2396, 0.6934], ["O", 0.2253, 0.5115, 0.3727], ["O", 0.5004, 0.8947, 0.5492], ["O", 0.1787, 0.3515, 0.887], ["Al", 0.2815, 0.8991, 0.744], ["O", 0.0916, 0.3423, 0.6249], ["O", 0.749, 0.9, 0.2533], ["O", 0.0939, 0.4317, 0.523], ["O", 0.193, 0.9742, 0.764], ["Zr", 0.1221, 0.9706, 0.6813], ["N", 0.0863, 0.5818, 0.4377], ["O", 0.7281, 0.694, 0.4569], ["O", 0.042, 0.0154, 0.6135], ["O", 0.1864, 0.6847, 0.5764], ["Al", 0.3519, 0.7799, 0.5834], ["Al", 0.154, 0.8241, 0.5671], ["O", 0.2333, 0.5741, 0.6628], ["Al", 0.6735, 0.432, 0.3469], ["Al", 0.8195, 0.9325, 0.7047], ["O", 0.9825, 0.7715, 0.4256], ["O", 0.8847, 0.0409, 0.4462], ["O", 0.4415, 0.5709, 0.4217], ["Al", 0.3169, 0.9903, 0.3596], ["Zr", 0.7356, 0.878, 0.4768], ["Zr", 0.99, 0.1678, 0.6071], ["O", 0.6838, 0.584, 0.338], ["Zr", 0.3773, 0.0832, 0.5411], ["N", 0.2658, 0.1091, 0.3502], ["O", 0.5602, 0.1407, 0.5877], ["O", 0.6552, 0.4777, 0.8528], ["O", 0.4147, 0.7877, 0.3967], ["Zr", 0.4492, 0.0125, 0.6512], ["O", 0.6946, 0.7982, 0.7451], ["Zr", 0.7529, 0.8128, 0.8253], ["Zr", 0.1048, 0.1051, 0.3708], ["Al", 0.6515, 0.5346, 0.6305], ["Al", 0.352, 0.502, 0.7632], ["Al", 0.1402, 0.618, 0.5137], ["Al", 0.1724, 0.3429, 0.5262], ["Zr", 0.8448, 0.1658, 0.4023], ["O", 0.7487, 0.463, 0.4678], ["O", 0.9637, 0.2734, 0.8251], ["N", 0.4617, 0.9771, 0.7365], ["N", 0.4802, 0.4158, 0.6293], ["O", 0.0653, 0.5614, 0.3251], ["Al", 0.073, 0.4626, 0.6553], ["O", 0.6331, 0.8956, 0.8291], ["O", 0.4727, 0.1795, 0.6765], ["Al", 0.9065, 0.4526, 0.3499], ["O", 0.934, 0.1014, 0.3462], ["O", 0.9404, 0.882, 0.7145], ["Zr", 0.2561, 0.1642, 0.7709], ["N", 0.7341, 0.6119, 0.6889], ["Zr", 0.5519, 0.8776, 0.7627], ["O", 0.8997, 0.8738, 0.3431], ["O", 0.8821, 0.9873, 0.8332], ["N", 0.2333, 0.1586, 0.6944], ["Al", 0.6448, 0.1746, 0.3479], ["O", 0.7466, 0.3413, 0.3263], ["Al", 0.4268, 0.3602, 0.5616], ["Zr", 0.8777, 0.8111, 0.5861], ["O", 0.864, 0.2004, 0.5702], ["O", 0.6596, 0.0056, 0.4713], ["O", 0.4244, 0.6699, 0.5772], ["O", 0.7078, 0.0701, 0.3427], ["O", 0.4187, 0.8122, 0.6502], ["O", 0.8943, 0.0956, 0.6707], ["O", 0.1987, 0.4707, 0.7876], ["O", 0.9627, 0.499, 0.63], ["O", 0.481, 0.1101, 0.3491], ["N", 0.9645, 0.3431, 0.3687], ["Zr", 0.0832, 0.4154, 0.4345], ["O", 0.8475, 0.5454, 0.3795], ["O", 0.2527, 0.4237, 0.4676], ["O", 0.3095, 0.701, 0.4943], ["N", 0.1819, 0.9808, 0.523], ["O", 0.0923, 0.0148, 0.4364], ["O", 0.9899, 0.4221, 0.7144], ["O", 0.3207, 0.434, 0.7024], ["Zr", 0.6803, 0.5532, 0.5114], ["Zr", 0.3641, 0.5082, 0.6365], ["Al", 0.915, 0.5799, 0.5855], ["O", 0.5247, 0.552, 0.7663], ["O", 0.5579, 0.3325, 0.3974], ["N", 0.2169, 0.7298, 0.7477], ["O", 0.9195, 0.2785, 0.4673], ["Zr", 0.456, 0.883, 0.468], ["O", 0.6801, 0.7025, 0.8844], ["O", 0.7194, 0.9223, 0.5522], ["O", 0.3331, 0.3557, 0.7987], ["Al", 0.1032, 0.4354, 0.3243], ["O", 0.4383, 0.2091, 0.7879], ["Zr", 0.8149, 0.7221, 0.3839], ["Zr", 0.0771, 0.556, 0.7692], ["O", 0.689, 0.6591, 0.5809], ["O", 0.1057, 0.7508, 0.5021], ["Zr", 0.2203, 0.7063, 0.3746], ["Zr", 0.406, 0.5937, 0.4993], ["Zr", 0.5973, 0.8176, 0.6122], ["O", 0.3035, 0.4115, 0.5648], ["Zr", 0.6688, 0.0704, 0.5479], ["Al", 0.4256, 0.2527, 0.3479], ["N", 0.0848, 0.1721, 0.5321], ["Zr", 0.8191, 0.529, 0.8106], ["H", 0.2186, 0.4043, 0.2589], ["H", 0.7772, 0.8993, 0.219], ["H", 0.4004, 0.5544, 0.2146], ["H", 0.3865, 0.4152, 0.2084], ["H", 0.0204, 0.0937, 0.8153], ["H", 0.265, 0.377, 0.8942], ["H", 0.9481, 0.3418, 0.8347], ["H", 0.6611, 0.6152, 0.8808]]}, "definitions": "The barrier for holes is the channel's valence edge less the insulator's, and that for electrons is the insulator's conduction edge less the channel's. By our own rule, the glass's valence edge passes over one filled level for every 20 anions, which in oxides usually puts it 0.2 to 0.7 eV under the highest, and with nitrogen can put it further. Its conduction edge passes over up to as many empty levels that are spread over fewer than ten atoms.", "run_times": ["r²SCAN and HSE06 on the channel in our DFT code, 2 runs (3 to 12 atoms): 17 to 235 s each on 16 vCPUs (AMD EPYC, Intel Xeon).", "melt, quench and vibrations of the glass with PET-MAD, 6 runs (114 atoms): 2,313 to 2,635 s each on 4 vCPUs (AMD EPYC).", "r²SCAN relaxation of the glass in our DFT code, 6 runs (114 atoms): 119 to 658 s each on 16 vCPUs (AMD EPYC).", "levels of the glass in our DFT code, once with HSE06 and twice with dielectric-dependent PBE0, 6 runs (114 atoms): 182 to 425 s each on 16 vCPUs (AMD EPYC, Intel Xeon).", "melt and quench of the film with PET-MAD, 16 runs (167 atoms): 1,622 to 3,018 s each on 4 vCPUs (AMD EPYC, Intel Xeon).", "relaxation of the sheet on the film with PET-MAD and D3, 16 runs (203 atoms): 505 to 821 s each on 4 vCPUs (AMD EPYC).", "r²SCAN+rVV10 relaxation of the stack in our DFT code, 16 runs (203 atoms): 122 to 221 s each on 16 vCPUs (AMD EPYC, Intel Xeon)."]}